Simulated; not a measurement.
{"formula": "Sr2MnS2F2", "space_group": "P-4m2", "property": "band gap and magnetic moments under pressure", "method": {"name": "r²SCAN, from cells of slightly less and more volume with the shape and atoms relaxed, at 0 K", "program": "dft", "known_error": "In our tests of r²SCAN on nine mostly stiff crystals without moments, the gap's dE/d ln V was on average 1.0 eV from the measured one and its dE/dP 7 meV per GPa, though a soft crystal's error per GPa can be many times that, and those tests say nothing of a magnet's slopes."}, "notes": ["The remaining notes are on the crystal's structure and ground state.", "r²SCAN can choose the wrong magnetic order, or give one to a crystal that really has none."], "caution": "Some of these results are doubtful; see the notes after them.", "values": {"gap_slope_with_pressure_meV_per_GPa": -4.8, "gap_slope_with_log_volume_eV": 0.3, "least_direct_gap_slope_with_log_volume_eV": 0.55, "log_moment_slope_with_log_volume": 0.21, "hydrostatic_bulk_modulus_GPa": 61.9}, "structure": {"cell": {"a": 3.922, "c": 8.894}, "sites": [["Sr", "2g", 0, 0.5, 0.3348], ["Mn", "1a", 0, 0, 0], ["S", "2g", 0, 0.5, 0.8374], ["F", "1c", 0.5, 0.5, 0.5], ["F", "1d", 0, 0, 0.5]], "relaxed_in": "r²SCAN", "starting_structure": "a calculated one from the Open Quantum Materials Database"}, "ground_state": {"method": "r²SCAN", "program": "dft", "energy_above_hull_meV_per_atom": 22, "band_gap_eV": 2.79, "magnetic_order": "antiferromagnetic"}, "notes_on_the_results": {"notes": ["With 2% less and more volume (steps of 0.02 in ln V), and the shape and atoms relaxed, in the same magnetic order, the pressure changes by +1.29 and −1.18 GPa, which is a bulk modulus of 61.9 GPa. Each 1% of volume changes a by 0.30% and c by 0.40%.", "The r²SCAN gap changes by −9 meV when squeezed and by +3 meV when stretched, so dE/d ln V is 0.30 eV and dE/dP is −4.8 meV per GPa. The two sides differ, so that slope is rough.", "The least direct gap changes by −13 meV when squeezed and by +9 meV when stretched, so its dE/d ln V is 0.55 eV and its dE/dP is −8.9 meV per GPa.", "The integral of the spin density's size, which is 0.67 μB per atom, changes by −0.44% when squeezed and by +0.41% when stretched, so d ln m/d ln V is 0.21.", "A slope of under 1 eV in the volume is within the method's error, so even its sign is unsure.", "The remaining notes are on the crystal's structure and ground state.", "Without a U, the gap in r²SCAN of a compound with moments on an open d shell can be several times too narrow."]}, "run_times": {"this_property": ["r²SCAN relaxation in a fixed cell, 5 runs (14 atoms, 147 k-points, spin-polarised): from 10 s to 22 s (both of those: 2 steps) on 16 vCPUs, summing to 81 s.", "r²SCAN single point with band energies, 3 runs (14 atoms, 147 k-points, bands at 21 k-points, spin-polarised): 14 to 20 s each on 16 vCPUs (Intel Xeon), summing to 50 s.", "Together these used 35 vCPU-minutes."]}}